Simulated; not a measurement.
{"formula": "BaPtGe3", "space_group": "I4mm", "property": "optical response and colour of a metal", "method": {"name": "r²SCAN", "program": "dft", "known_error": "In our tests on 21 metals, its reflectance near 633 nm missed the measured one by 4 percentage points in the median, but by 19 to 28 in copper, TiN and AuAl₂, and in an earlier test by 38 in VN."}, "notes": ["The spectrum is that of independent particles, without local fields or spin–orbit coupling. The free electrons' damping isn't calculated, but taken as 0.1 eV. The transitions between bands are smeared by 0.1 eV, and their lifetimes, which would smooth peaks and dips, are left out.", "A reflectance is a flat surface's at normal incidence, and the colour is that of its mirror reflection in daylight. They and ε are means over polarisations. The film is free-standing and has that mean ε, and the sunlight is AM1.5G. The sphere is far smaller than the wavelength, and a value for a range is a mean over photon energy.", "The lowest plasmon is taken as the first energy at which ε₁ rises through zero with an ε₂ under 2, or under 5 if that zero is sharp. The strongest peak of energy loss can lie far higher. Over 8 eV ε₁ often grazes zero, so the plasmon can be many eV wide, and another zero could have counted. Its energy hasn't been tested against measurement."], "values": {"unscreened_plasma_energy_of_free_electrons_eV": 4.66, "least_unscreened_plasma_energy_over_polarisations_eV": 3.99, "polarisation_of_plasmon_and_onset": "across c", "lowest_plasmon_eV": 12.95, "interband_onset_eV": null, "reflectance_percent": {"450 nm": 52, "550 nm": 49, "633 nm": 50, "650 nm": 50}, "permittivity_at_633_nm": {"ε1": 4.0, "ε2": 17}, "interband_ε2": {"0.5 eV": 65, "0.75 eV": 26, "1 eV": 34, "1.25 eV": 22, "1.5 eV": 12, "2 eV": 17, "3 eV": 16, "5 eV": 7.9}, "colour_CIELAB": {"L*": 76, "a*": 2, "b*": -2, "C*": 3}, "sunlight_absorbed_by_an_opaque_piece_percent": 43, "daylight_through_a_10_nm_film_percent": 26, "width_of_hyperbolic_range_eV": 0.0, "absorption_of_a_small_sphere_in_water_um2_per_um3": {"400 to 700 nm": 14, "700 to 1350 nm": 6.0}, "mean_interband_ε2_from_800_to_2500_nm": 29}, "structure": {"cell": {"a": 4.588, "c": 10.291}, "sites": [["Ba", "2a", 0, 0, 0], ["Pt", "2a", 0, 0, 0.3507], ["Ge", "2a", 0, 0, 0.5993], ["Ge", "4b", 0, 0.5, 0.2453]], "relaxed_in": "r²SCAN", "starting_structure": "a measured one from the Crystallography Open Database"}, "ground_state": {"method": "r²SCAN", "program": "dft", "energy_above_hull_meV_per_atom": 0, "magnetic_order": "none"}, "notes_on_the_results": {"notes": ["The free electrons' plasma energy is 4.66 eV (5.0 across c and 4.0 along c). The plasmon is given for light polarised across c, where the crystal conducts best. That polarisation's ε₁ first rises through zero at 2.08 eV, but with an ε₂ of 16 that is too damped to count as a plasmon. The lowest zero that is sharp, or has little loss, is the plasmon at 12.95 eV.", "Up to 8 eV, the mean ε₂ of the transitions between bands has local peaks of 67 at 0.5 eV, 37 at 1.0 eV and 18 at 2.6 eV. For light polarised across c, the ε₂ of the transitions between bands is already over 1 at 0.3 eV, the lowest energy that is looked at, so no onset is given. A clear window, in which it stays under 1 just above the plasmon, is looked for only where the plasmon lies under 5 eV.", "At 633 nm, by axis, ε is −0.68 + 16i across c and 13 + 19i along c. Depending on the polarisation, it reflects 51% across c and 48% along c, a contrast of 3 points.", "The absorption of a small sphere of it in water has no strong, clear peak between 0.5 and 5 eV, but rises to 65 μm² per μm³ by 5 eV. The sphere's plasmon needs ε₁ near −3.5 and a small ε₂.", "From 0.92 eV to 2.07 eV, ε₁ is negative for one polarisation and positive for another, and that is the widest of several such stretches. But to count as hyperbolic it has to be larger in size than ε₂ in both, and no such range is 0.05 eV wide. Within that stretch it comes nearest at 1.42 eV, where ε is −16 + 17i across c and 9.8 + 10i along c."]}, "run_times": {"this_property": ["r²SCAN single point with independent-particle optics (5 atoms, 600 k-points, 42 empty bands): 4.3 min on 4 vCPUs (AMD EPYC)."]}}